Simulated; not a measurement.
{"series": "recombinative desorption, as the cover of the other sites changes (reaction: Cl* + H* → HCl(g); crystal: Ge; face: (001)-2×1; a guest atom: with one Sb atom as the first atom's partner in its dimer; at neighbouring atoms of two dimers in one row (Ge–Cl and Ge–H))", "what_changes": "the cover of the other sites", "about": "These values are gathered from the members' own records, and the series may have further members that aren't given here. A pair of members is compared in the methods that have both. The methods disagree on it if two put it in opposite orders, each by more than any stated margin, and it's otherwise too close to tell if one is within that margin. Signs are counted likewise. A percentage is null where the mean size is within the margin. Agreement between methods doesn't show that they're right.", "quantities": [{"quantity": "the largest rise on the whole way from the reactants to the products, any desorption included, in eV", "methods_and_checks": ["Plane-wave PAW DFT on slabs in the DFT code, with no zero-point terms. A learned potential proposed the structures, r²SCAN+rVV10 converged them, and any other method is a single point on those. This sort of step missed our check against measurements. Against 6 measured barriers to the desorption of H₂ from Si, Ge and diamond, and of HCl and HBr from Ge, with zero-point terms added and the lowest of our mechanisms for each, r²SCAN+rVV10 was off by 0.33 eV on average (15% of their mean size), and too high in 4. On the same structures the error was 0.34 eV (15%) in HSE06-D3(BJ), 0.43 eV (19%) in rev-vdW-DF2, 0.49 eV (21%) in RPBE. Of 8 differences over 0.3 eV between those cases, r²SCAN+rVV10 had the right sign in 8, and was off by 0.63 eV (39%) on average. Most of the references rest on desorption peaks with an assumed prefactor, and are uncertain by about 15%. The largest misses, on diamond, are each for one mechanism. RPBE has no dispersion term, so can put a state that dispersion binds, as it does a large adsorbed molecule, far too high. The methods' agreement is therefore also counted without it."], "members": [{"member": "H", "note": "No saddle was found.", "r²SCAN+rVV10": 2.33, "HSE06-D3(BJ)": 2.31, "rev-vdW-DF2": 1.88, "RPBE": 1.6}, {"member": "none", "note": "No saddle was found.", "r²SCAN+rVV10": 2.05, "HSE06-D3(BJ)": 2.01, "rev-vdW-DF2": 1.68, "RPBE": 1.39}], "agreement": {"margin": 0.03, "all methods but RPBE": {"on_each_member's_sign": {"agree": 2, "disagree": 0}, "on_each_pair's_order": {"agree": 1, "disagree": 0}}, "all methods": {"on_each_member's_sign": {"agree": 2, "disagree": 0}, "on_each_pair's_order": {"agree": 1, "disagree": 0}}, "HSE06-D3(BJ) against r²SCAN+rVV10": {"on_each_member's_sign": {"agree": 2, "disagree": 0}, "on_each_pair's_order": {"agree": 1, "disagree": 0}, "mean_difference": -0.03, "mean_absolute_difference_as_percent_of_the_mean_size": 1.4, "mean_absolute_difference_in_changes_between_members_as_percent_of_their_mean_size": 7.1}, "rev-vdW-DF2 against r²SCAN+rVV10": {"on_each_member's_sign": {"agree": 2, "disagree": 0}, "on_each_pair's_order": {"agree": 1, "disagree": 0}, "mean_difference": -0.41, "mean_absolute_difference_as_percent_of_the_mean_size": 18.7, "mean_absolute_difference_in_changes_between_members_as_percent_of_their_mean_size": 28.6}, "RPBE against r²SCAN+rVV10": {"on_each_member's_sign": {"agree": 2, "disagree": 0}, "on_each_pair's_order": {"agree": 1, "disagree": 0}, "mean_difference": -0.695, "mean_absolute_difference_as_percent_of_the_mean_size": 31.7, "mean_absolute_difference_in_changes_between_members_as_percent_of_their_mean_size": 25.0}}}, {"quantity": "the reaction energy, in eV", "methods_and_checks": ["Plane-wave PAW DFT on slabs in the DFT code, with no zero-point terms. A learned potential proposed the structures, r²SCAN+rVV10 converged them, and any other method is a single point on those. This sort of step missed our check against measurements. Against 6 measured barriers to the desorption of H₂ from Si, Ge and diamond, and of HCl and HBr from Ge, with zero-point terms added and the lowest of our mechanisms for each, r²SCAN+rVV10 was off by 0.33 eV on average (15% of their mean size), and too high in 4. On the same structures the error was 0.34 eV (15%) in HSE06-D3(BJ), 0.43 eV (19%) in rev-vdW-DF2, 0.49 eV (21%) in RPBE. Of 8 differences over 0.3 eV between those cases, r²SCAN+rVV10 had the right sign in 8, and was off by 0.63 eV (39%) on average. Most of the references rest on desorption peaks with an assumed prefactor, and are uncertain by about 15%. The largest misses, on diamond, are each for one mechanism. RPBE has no dispersion term, so can put a state that dispersion binds, as it does a large adsorbed molecule, far too high. The methods' agreement is therefore also counted without it."], "members": [{"member": "H", "r²SCAN+rVV10": 2.33, "HSE06-D3(BJ)": 2.31, "rev-vdW-DF2": 1.88, "RPBE": 1.6}, {"member": "none", "r²SCAN+rVV10": 2.05, "HSE06-D3(BJ)": 2.01, "rev-vdW-DF2": 1.68, "RPBE": 1.39}], "agreement": {"margin": 0.03, "all methods but RPBE": {"on_each_member's_sign": {"agree": 2, "disagree": 0}, "on_each_pair's_order": {"agree": 1, "disagree": 0}}, "all methods": {"on_each_member's_sign": {"agree": 2, "disagree": 0}, "on_each_pair's_order": {"agree": 1, "disagree": 0}}, "HSE06-D3(BJ) against r²SCAN+rVV10": {"on_each_member's_sign": {"agree": 2, "disagree": 0}, "on_each_pair's_order": {"agree": 1, "disagree": 0}, "mean_difference": -0.03, "mean_absolute_difference_as_percent_of_the_mean_size": 1.4, "mean_absolute_difference_in_changes_between_members_as_percent_of_their_mean_size": 7.1}, "rev-vdW-DF2 against r²SCAN+rVV10": {"on_each_member's_sign": {"agree": 2, "disagree": 0}, "on_each_pair's_order": {"agree": 1, "disagree": 0}, "mean_difference": -0.41, "mean_absolute_difference_as_percent_of_the_mean_size": 18.7, "mean_absolute_difference_in_changes_between_members_as_percent_of_their_mean_size": 28.6}, "RPBE against r²SCAN+rVV10": {"on_each_member's_sign": {"agree": 2, "disagree": 0}, "on_each_pair's_order": {"agree": 1, "disagree": 0}, "mean_difference": -0.695, "mean_absolute_difference_as_percent_of_the_mean_size": 31.7, "mean_absolute_difference_in_changes_between_members_as_percent_of_their_mean_size": 25.0}}}]}